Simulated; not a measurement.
{"formula": "Ag", "space_group": "Fm-3m", "property": "relaxed structure and formation energy", "method": {"name": "r²SCAN", "program": "dft", "known_error": "On elements in our tests, it missed measured volumes by 1.5% on average."}, "notes": ["A learned potential took the relaxation's first steps, and DFT finished it. No distortion of lower symmetry was looked for, except any that an order of spins or orbitals brings, so the crystal may be unstable against one.", "The hull is built from a list of measured and predicted phases of these elements, in the same method. Most of those were relaxed by a learned potential and then loosely by DFT, which in a few left the potential's cell as it was.", "In our tests the cohesive energies of 22 transition metals missed by 0.4 eV per atom on average, and a compound carries its elements' errors in proportion.", "The states at the Fermi level are averaged over about 0.1 eV.", "The formation energy is relative to fcc Ag."], "structure": {"cell": {"a": 4.105}, "sites": [["Ag", "4a", 0, 0, 0]], "relaxed_in": "r²SCAN", "before_relaxation": {"source": "a measured one from the Crystallography Open Database", "space_group": "Fm-3m", "cell": {"a": 4.086}, "sites": [["Ag", "4a", 0, 0, 0]]}}, "values": {"formation_energy_eV_per_atom": 0.0, "energy_above_hull_meV_per_atom": 0, "cohesive_energy_eV_per_atom": 2.87, "band_gap_eV": 0.0, "states_at_fermi_level_per_eV_per_atom": 0.26, "unenhanced_sommerfeld_coefficient_mJ_per_K2_per_mol_of_atoms": 0.61, "density_g_per_cm3": 10.36, "volume_Å3_per_atom": 17.3, "magnetic_order": "none", "dimensions_of_bonding": 3, "is_polar": false, "nearest_neighbours_Å": {"Ag–Ag": 2.9}, "neighbours": {"Ag": "12 Ag at 2.90 Å [cuboctahedron]"}}, "measured": ["Measured at 293 K: a = 4.086 Å (Suh et al., Journal of Materials Science, 1988; COD 9013045). The relaxed volume is 1.4% larger.", "The measured cohesive energy is 2.96 eV per atom, with the zero-point energy taken out (quoted by Jana and Śmiga, arXiv:2611.38481, 2026).", "The measured positron lifetime in the perfect crystal is 131 ps (quoted by Zhang et al., arXiv:1505.00340, 2015).", "The measured bulk modulus is 104 GPa, at 300 K, by ultrasonic pulse-echo, on a single crystal (Chang and Himmel, UCRL-16697, 1966).", "The measured isotropic shear modulus is 29.5 GPa, as a Voigt–Reuss–Hill average, from single-crystal elastic constants (assessed by Chen and Sundman, Acta Materialia, 2001).", "The measured isotropic Young's modulus is 82.5 GPa, at 293 K (assessed by Smith and Fickett, Journal of Research of the National Institute of Standards and Technology, 1995).", "The measured isotropic Poisson's ratio is 0.369, from single-crystal elastic constants (assessed by Chen and Sundman, Acta Materialia, 2001).", "The measured longitudinal speed of sound is 3.71 km/s (quoted by Marsh, LASL Shock Hugoniot Data, 1980).", "The measured transverse speed of sound is 1.66 km/s (quoted by Marsh, LASL Shock Hugoniot Data, 1980).", "The measured Debye temperature is 227 K, from the heat capacity (quoted by Smith and Fickett, Journal of Research of the National Institute of Standards and Technology, 1995).", "The measured melting point is 1234 K (quoted by Naplekov and Yanovsky, arXiv:2508.06308, 2025).", "The measured heat capacity is 25.35 J/(K·mol of atoms), at 298.2 K (quoted by Smith and Fickett, Journal of Research of the National Institute of Standards and Technology, 1995).", "The measured standard entropy is 42.56 J/(K·mol of atoms), at 298.2 K (quoted by Smith and Fickett, Journal of Research of the National Institute of Standards and Technology, 1995).", "The measured linear thermal expansion is 19.2 × 10⁻⁶/K, at 293 K, from a compilation of the literature (assessed by Corruccini and Gniewek, NBS Monograph 29, 1961).", "The measured Grüneisen parameter is 2.34, at about 298 K, from expansion, elasticity and heat capacity (assessed by Hofmeister, Materials, 2021).", "The measured plasma energy is 9.01 eV, from infrared optical properties (assessed by Ordal et al., Applied Optics, 1985).", "The measured Sommerfeld coefficient is 0.64 mJ/K² per mole of formula units, below 3 K, from the heat capacity (quoted by Borchert et al., Inorganic Chemistry, 2026).", "The measured work function is 4.27 eV, by ultraviolet photoelectron spectroscopy, on a polycrystalline foil (Wei et al., arXiv:1105.2853, 2011).", "The measured work function is 4.38 eV, on the (100) face, from the secondary-electron cut-off, on a single crystal (Krajňák et al., arXiv:2312.08233, 2023).", "The measured work function is 4.1 ± 0.15 eV, on the (110) face (quoted by Patra et al., arXiv:1702.08515, 2017).", "The measured work function is 4.48 eV, on the (111) face, from the secondary-electron cut-off, on a single crystal (Krajňák et al., arXiv:2312.08233, 2023).", "The measured change of volume on melting is 5.02%, from the melting curve's slope, on 99.95% pure silver (Garnier et al., arXiv:cond-mat/0403556, 2004).", "The measured elastic constants are C₁₁ = 124 GPa, C₁₂ = 94 GPa and C₄₄ = 46.4 GPa, at 300 K, by ultrasonic pulse-echo, on a single crystal (Chang and Himmel, UCRL-16697, 1966).", "Zero-point motion, which a calculated cohesive energy leaves out, lowers the real one.", "Measured: Sommerfeld coefficient 0.669 mJ/(K²·mol of atoms) (low temperature).", "Measured: Sommerfeld coefficient 0.67 mJ/(K²·mol of atoms) (low-temperature calorimetry).", "Measured: Sommerfeld coefficient 0.646 mJ/(K²·mol of atoms) (low-temperature specific heat).", "Measured: band gap 0 eV (a metal, no gap).", "Measured: cohesive energy 284.9 kJ/mol (heat of sublimation).", "Measured: cohesive energy 2.95 eV per atom (0 K).", "Measured: cohesive energy 3 eV per atom (fcc).", "Measured: density 10.4 g/cm³ (298 K).", "Measured: density 10470 kg/m³ (298 K).", "Measured: density 10.5 g/cm³ (pure).", "Measured: volume 16.87 Å³/atom (diffraction).", "Measured: volume 17.06 Å³/atom (diffraction)."], "notes_on_the_results": {"notes": ["Another structure of this formula, one from the Materials Project in space group P6_3/mmc, lies 1 meV per atom above the crystal, which counts as a tie, and has nearly the same volume.", "The relaxed crystal is itself among the listed phases, one from the Materials Project, and the Materials Project or the COD lists a sample in its space group.", "No lower state came from starting with parallel spins."]}, "run_times": {"relaxation_and_ground_state": ["r²SCAN single point, 3 runs (1 atom): from 1 s (8×8×8 k-mesh, spin-polarised) to 3 s (15×15×15 k-mesh, spin-polarised, light settings) on 4 vCPUs (Intel Xeon), summing to 5 s.", "r²SCAN relaxation, 2 runs (1 atom, 4 steps): 6 s (17×17×17 k-mesh) and 6 s (23×23×23 k-mesh) on 4 vCPUs (Intel Xeon).", "r²SCAN single point with band energies (1 atom, 14×14×14 k-mesh, bands at 376 k-points): 2 s on 4 vCPUs (Intel Xeon).", "Together these used 76 vCPU-seconds."]}}